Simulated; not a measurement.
{"formula": "Ba2CaB2S6", "space_group": "C2/m", "property": "infrared spectrum", "method": {"name": "r²SCAN, from the harmonic vibrations at Γ and the Born charges", "program": "dft", "known_error": "In our tests of r²SCAN on 200 measured infrared and Raman lines of 41 crystals, half of the frequencies were within 1.6% and nine in ten within 7%, soft ones worst, but no intensity was compared with a measurement."}, "notes": ["By symmetry, the optical modes are 9Ag + 6Bg, seen in Raman spectra alone; and 6Au + 9Bu, seen in infrared spectra alone.", "Only a few kinds of bond are examined in naming a mode's motion, so it may also stretch others.", "The lines are at their harmonic, transverse frequencies. Stability away from Γ wasn't calculated. Intensities are areas, averaged over directions and for a mole of the formula as it's written. A relative one has the largest as 100, and is null where symmetry forbids the line. Brackets give the direction of the field that is absorbed. Only the main shares of the kinetic energy are given.", "The remaining notes are on the crystal's structure and ground state.", "The gap in r²SCAN is typically 20 to 30% too narrow, by our tests."], "caution": "Some of these results are doubtful; see the notes after them.", "values": {"infrared_active_lines": 15, "strongest_line_cm-1": 839, "its_intensity_km_per_mol": 2117, "total_intensity_km_per_mol": 5876, "highest_polar_longitudinal_frequency_cm-1": 888, "lines": [{"frequency_cm-1": 53, "symmetry": "Bg", "relative_intensity": null, "raman_active": true, "kinetic_energy": "Ba 82%, S 18%"}, {"frequency_cm-1": 72, "symmetry": "Ag", "relative_intensity": null, "raman_active": true, "kinetic_energy": "Ba 88%"}, {"frequency_cm-1": 75, "symmetry": "Ag", "relative_intensity": null, "raman_active": true, "kinetic_energy": "Ba 95%"}, {"frequency_cm-1": 76, "symmetry": "Au (∥ b)", "relative_intensity": 8, "raman_active": false, "kinetic_energy": "S 74%, Ba 24%"}, {"frequency_cm-1": 89, "symmetry": "Bg", "relative_intensity": null, "raman_active": true, "kinetic_energy": "S 79%"}, {"frequency_cm-1": 91, "symmetry": "Au (∥ b)", "relative_intensity": 0, "raman_active": false, "kinetic_energy": "S 49%, Ca 30%, Ba 19%"}, {"frequency_cm-1": 97, "symmetry": "Bu (⊥ b)", "relative_intensity": 8, "raman_active": false, "kinetic_energy": "Ba 46%, S 40%"}, {"frequency_cm-1": 102, "symmetry": "Bg", "relative_intensity": null, "raman_active": true, "kinetic_energy": "S 97%", "motion": "turns BS₃ groups"}, {"frequency_cm-1": 107, "symmetry": "Bu (⊥ b)", "relative_intensity": 9, "raman_active": false, "kinetic_energy": "Ba 47%, S 36%"}, {"frequency_cm-1": 121, "symmetry": "Ag", "relative_intensity": null, "raman_active": true, "kinetic_energy": "S 87%"}, {"frequency_cm-1": 127, "symmetry": "Bu (⊥ b)", "relative_intensity": 3, "raman_active": false, "kinetic_energy": "S 92%", "motion": "turns BS₃ groups"}, {"frequency_cm-1": 130, "symmetry": "Au (∥ b)", "relative_intensity": 10, "raman_active": false, "kinetic_energy": "S 84%", "motion": "turns BS₃ groups"}, {"frequency_cm-1": 142, "symmetry": "Ag", "relative_intensity": null, "raman_active": true, "kinetic_energy": "S 87%", "motion": "shifts BS₃ groups"}, {"frequency_cm-1": 164, "symmetry": "Bg", "relative_intensity": null, "raman_active": true, "kinetic_energy": "S 97%", "motion": "turns BS₃ groups"}, {"frequency_cm-1": 175, "symmetry": "Bu (⊥ b)", "relative_intensity": 25, "raman_active": false, "kinetic_energy": "Ca 71%, S 29%"}, {"frequency_cm-1": 177, "symmetry": "Ag", "relative_intensity": null, "raman_active": true, "kinetic_energy": "S 90%", "motion": "shifts BS₃ groups"}, {"frequency_cm-1": 212, "symmetry": "Au (∥ b)", "relative_intensity": 11, "raman_active": false, "kinetic_energy": "S 66%, Ca 33%"}, {"frequency_cm-1": 226, "symmetry": "Bu (⊥ b)", "relative_intensity": 12, "raman_active": false, "kinetic_energy": "Ca 69%, S 28%"}, {"frequency_cm-1": 250, "symmetry": "Bg", "relative_intensity": null, "raman_active": true, "kinetic_energy": "S 93%", "motion": "bends BS₃ groups"}, {"frequency_cm-1": 262, "symmetry": "Au (∥ b)", "relative_intensity": 2, "raman_active": false, "kinetic_energy": "S 76%, Ca 19%", "motion": "bends BS₃ groups"}, {"frequency_cm-1": 278, "symmetry": "Ag", "relative_intensity": null, "raman_active": true, "kinetic_energy": "S 94%", "motion": "bends BS₃ groups"}, {"frequency_cm-1": 299, "symmetry": "Bu (⊥ b)", "relative_intensity": 2, "raman_active": false, "kinetic_energy": "S 78%, Ca 17%", "motion": "bends BS₃ groups"}, {"frequency_cm-1": 439, "symmetry": "Bu (⊥ b)", "relative_intensity": 0, "raman_active": false, "kinetic_energy": "B 87%", "motion": "bends BS₃ groups"}, {"frequency_cm-1": 451, "symmetry": "Ag", "relative_intensity": null, "raman_active": true, "kinetic_energy": "B 88%", "motion": "bends BS₃ groups"}, {"frequency_cm-1": 474, "symmetry": "Ag", "relative_intensity": null, "raman_active": true, "kinetic_energy": "S 99%", "motion": "stretches B–S symmetrically"}, {"frequency_cm-1": 475, "symmetry": "Bu (⊥ b)", "relative_intensity": 0, "raman_active": false, "kinetic_energy": "S 98%", "motion": "stretches B–S symmetrically"}, {"frequency_cm-1": 817, "symmetry": "Bg", "relative_intensity": null, "raman_active": true, "kinetic_energy": "B 84%, S 16%", "motion": "stretches B–S antisymmetrically"}, {"frequency_cm-1": 826, "symmetry": "Au (∥ b)", "relative_intensity": 88, "raman_active": false, "kinetic_energy": "B 85%", "motion": "stretches B–S antisymmetrically"}, {"frequency_cm-1": 838, "symmetry": "Ag", "relative_intensity": null, "raman_active": true, "kinetic_energy": "B 85%, S 15%", "motion": "stretches B–S antisymmetrically"}, {"frequency_cm-1": 839, "symmetry": "Bu (⊥ b)", "relative_intensity": 100, "raman_active": false, "kinetic_energy": "B 85%", "motion": "stretches B–S antisymmetrically"}]}, "structure": {"cell": {"a": 11.569, "b": 6.582, "c": 8.014, "beta": 119.38}, "sites": [["Ba", "4i", 0.2086, 0, 0.7064], ["Ca", "2a", 0, 0, 0], ["B", "4i", 0.4525, 0, 0.2498], ["S", "4i", 0.2747, 0, 0.1555], ["S", "8j", 0.0442, 0.2624, 0.2982]], "relaxed_in": "r²SCAN", "starting_structure": "a calculated one from the Open Quantum Materials Database"}, "ground_state": {"method": "r²SCAN", "program": "dft", "energy_above_hull_meV_per_atom": 31, "magnetic_order": "none"}, "notes_on_the_results": {"notes": ["The second strongest line, at 826 cm⁻¹, is 88% as strong as the strongest, so a small error could make them change places.", "The Born charges, as means over directions and each element's atoms, are 2.74 for Ba, 2.63 for Ca, 1.73 for B and −1.93 for S. A line's dipole needn't follow from the mean Born charges, since their principal values run from −0.25 to 2.79 for B and from −3.21 to −1.07 for S."]}, "run_times": {"this_property": ["r²SCAN DFPT Γ-point phonons, permittivity and Born charges with their ground state (11 atoms, 60 k-points, further k-points of its own for the field's response): 17 s on 16 vCPUs (AMD EPYC)."]}}